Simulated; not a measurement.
{"formula": "Ca2MgIrO6", "space_group": "P2_1/c", "property": "magnetic ground state among collinear orders", "method": {"name": "r²SCAN", "program": "dft", "known_error": "On insulators without a U in our tests, it told rightly whether a magnet has a net moment or is an antiferromagnet in 124 of 135, missed measured ordered moments by 0.4 μB on average, and gave an order to 9 of 22 that really have none. Its competing phases and elements may have used one too. Put on one zero, their energies agreed within 0.13 meV per atom in nine of ten, but about one magnetic run in fifty ended in another state."}, "notes": ["The moments are spins alone, and a site's is that within a sphere whose radius is about 0.4 of its atom's shortest bond. That holds only a third to three quarters of a 4d or 5d ion's spin.", "A label such as O1 counts that element's sites, in the structure's order.", "The values with spin–orbit coupling rest on a further run, with no atom moved and the spins started along c. All the others leave it out.", "The ground state's band edges weren't searched for again with spin–orbit coupling, so its gap with that may be too wide. The ground state's two gaps alone don't show whether spin–orbit coupling has inverted the bands.", "The magnetic orders were compared without spin–orbit coupling, which is strong on Ir, and can change which is lowest."], "caution": "Some of these results are doubtful; see the notes after them.", "values": {"magnetic_order": "antiferromagnetic", "kind_of_order_is_decided_in_this_method": true, "net_moment_μB_per_formula_unit": 0.0, "site_moments_μB": {"Ir": [1.13, -1.13], "O1": [0.17, -0.17], "O2": [0.17, -0.17], "O3": [0.16, -0.16]}, "with_spin_orbit": {"sizes_of_spin_moments_μB": {"Ir": 1.06, "O": 0.16}}, "without_it_on_the_same_k_points": {"sizes_of_spin_moments_μB": {"Ir": 1.13, "O": 0.17}}, "list_of_orders": [{"order": "the ground state's order (spins opposed in all of the Ir–Ir pairs at 5.38 Å, half at 5.45 Å and all at 5.56 Å)", "energy_meV_per_magnetic_atom": -52}, {"order": "spins opposed in none of the Ir–Ir pairs at 5.38 Å, all at 5.45 Å and none at 5.56 Å", "energy_meV_per_magnetic_atom": -52}, {"order": "spins opposed in none of the Ir–Ir pairs at 5.38 Å, half at 5.45 Å and all at 5.56 Å", "energy_meV_per_magnetic_atom": -45}, {"order": "spins opposed in all of the Ir–Ir pairs at 5.38 Å, half at 5.45 Å and none at 5.56 Å", "energy_meV_per_magnetic_atom": -39}, {"order": "parallel spins", "energy_meV_per_magnetic_atom": 0}]}, "structure": {"cell": {"a": 5.384, "b": 5.546, "c": 9.377, "beta": 125.02}, "sites": [["Ca", "4e", 0.2614, 0.0548, 0.7486], ["Mg", "2a", 0, 0, 0], ["Ir", "2d", 0.5, 0, 0.5], ["O", "4e", 0.1688, 0.0263, 0.258], ["O", "4e", 0.2554, 0.6961, 0.0445], ["O", "4e", 0.3565, 0.214, 0.0487]], "relaxed_in": "r²SCAN", "starting_structure": "a calculated one from the Alexandria database"}, "ground_state": {"method": "r²SCAN", "program": "dft", "energy_above_hull_meV_per_atom": 0}, "notes_on_the_results": {"notes": ["By their coarse meshes of k-points, the list's energies can be several meV off.", "Spins are opposed in all of the Ir–Ir pairs at 5.38 Å and in half at 5.45 Å. The spins form alternating (1 1 −1) layers, 3.9 Å apart.", "This is the lowest state found from nine collinear starts. The list's distances and energies, per Ir, are from rougher runs with fewer k-points, on the structure relaxed from parallel spins. With the two compared states relaxed and with the full k-points, this state lies 53 meV per Ir below parallel spins. The list leaves out further states, from −29 up.", "Without a U, the gap in r²SCAN of a compound with moments on an open d shell can be several times too narrow."]}}